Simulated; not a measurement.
{"formula": "In5Sb", "space_group": "P-62m", "property": "plasma frequency and Fermi velocity", "method": {"name": "r²SCAN", "program": "The DFT code and BoltzTraP2 26.3.1", "known_error": "In our tests on 28 metals, its plasma frequencies missed the measured ones by 13% in the median and were mostly too high, most of all in the magnets Fe and FeSn, at 1.7 and 2.6 times the measured."}, "notes": ["BoltzTraP2 interpolated the bands from 672 irreducible k-points. The sums over the Fermi surface are at 300 K, without spin–orbit coupling. The plasma frequency is Drude's, unscreened. All electrons are taken to have one mean free path λ, which isn't calculated. Correlations that make electrons heavier are left out."], "values": {"plasma_frequency_eV": 7.92, "rms_fermi_velocity_1e5_m_per_s": 11.3, "resistivity_times_mean_free_path_1e-16_ohm_m2": 9.18, "lowest_plasma_frequency_eV": 7.91, "highest_plasma_frequency_eV": 7.92, "resistivity_times_mean_free_path_along_best_axis_1e-16_ohm_m2": 9.05, "resistivity_times_mean_free_path_along_worst_axis_1e-16_ohm_m2": 9.25}, "structure": {"cell": {"a": 5.76, "c": 5.611}, "sites": [["In", "2c", "1/3", "2/3", 0], ["In", "3g", 0.3324, 0, 0.5], ["Sb", "1a", 0, 0, 0]], "relaxed_in": "r²SCAN", "starting_structure": "a calculated one from the Alexandria database"}, "ground_state": {"method": "r²SCAN", "program": "dft", "energy_above_hull_meV_per_atom": 141, "magnetic_order": "none"}, "notes_on_the_results": {"notes": ["The plasma frequency is 7.91 eV in the ab plane and 7.92 along c, with a root mean square of 7.92. On their own k-mesh, these sums have 0.50 states per eV and atom at the Fermi level.", "The resistivity times λ is 9.25 × 10⁻¹⁶ Ω m² in the ab plane and 9.05 along c, with a harmonic mean of 9.18."]}, "run_times": {"this_property": ["r²SCAN single point with band energies, 2 runs (6 atoms, 7×7×7 k-mesh): 9 s (bands at 50 k-points) and 15 s (bands at 133 k-points) on 4 vCPUs (AMD EPYC).", "r²SCAN single point with band energies, 5 runs (6 atoms, 7×7×7 k-mesh): from 9 s (bands at 270 k-points) to 50 s (bands at 320 k-points) on 16 vCPUs, summing to 2.2 min.", "BoltzTraP2, band interpolation and Boltzmann transport, 4 runs (6 atoms): from 10 s (8 bands, 50 irreducible k-points) to 14 s (8 bands, 672 irreducible k-points) on 4 vCPUs (AMD EPYC), summing to 51 s.", "Together these used 40 vCPU-minutes."]}}